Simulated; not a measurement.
{"formula": "PuRuAsH2", "space_group": "Cmcm", "property": "Bader charges", "method": {"name": "r²SCAN, with Bader's analysis of the density", "program": "our DFT code", "known_error": "In our tests on over 100 crystals, our DFT code's and VASP's mean charges of an element differed by 0.01 e in the median, and by about 0.3 e at most, in perchlorates, where our DFT code's match a calculation with all the electrons."}, "notes": ["A Bader charge is not an oxidation state: in a salt it's usually smaller, and in an alloy it also counts how the atoms share the space.", "Our own script averages the atoms' charges, and gives any maximum of the density on a bond between two like atoms of a non-metal or metalloid to those atoms.", "Electrons between the atoms, as in an electride, count as an atom's unless the density has a maximum there.", "The values leave out spin–orbit coupling.", "The remaining notes are on the crystal's structure and ground state.", "A partly filled 5f shell has several states in r²SCAN, and a calculation can end in one that is up to 0.1 eV per atom above the lowest, with another gap and another ranking of the magnetic orders. In our tests, r²SCAN's volumes for metals with moments on plutonium ran from 6% too small to 10% too large.", "The ground state's moments on plutonium are the spins alone, without the orbital moments that spin–orbit coupling brings. The real moments on plutonium, and their order, may be quite different, and in many such metals they vanish.", "DFT can miss strong correlation in the 5f bands of plutonium, so the real states at the Fermi level may be quite different.", "r²SCAN can give a metal moments that are too large, or that the real one lacks, and can choose the wrong order."], "structure": {"cell": {"a": 3.977, "b": 10.528, "c": 5.939}, "sites": [["Pu", "4c", 0, 0.2923, 0.25], ["Ru", "4a", 0, 0, 0], ["As", "4c", 0, 0.5762, 0.25], ["H", "8f", 0, 0.1593, 0.5645]], "relaxed_in": "r²SCAN", "starting_structure": "a calculated one from the Alexandria database"}, "values": {"mean_charges_e": {"Pu": 1.54, "Ru": 0.06, "As": -0.67, "H": -0.46}, "mean_basin_volumes_Å3": {"Pu": 18.5, "Ru": 15.4, "As": 18.7, "H": 4.8}}, "ground_state": {"method": "r²SCAN", "program": "our DFT code", "energy_above_hull_meV_per_atom": 0, "magnetic_order": "ferromagnetic"}, "run_times": {"this_property": ["Our DFT code, r²SCAN single point with Bader charges (10 atoms, 800 k-points, spin-polarised): 64 s on 16 vCPUs (Intel Xeon)."]}}